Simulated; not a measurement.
{"formula": "ZrAl3", "space_group": "I4/mmm", "property": "relaxed structure and ground state", "method": {"name": "RPBE", "program": "dft", "in_general": "The crystal is relaxed with density functional theory in a plane-wave PAW code, using RPBE, a GGA functional, with spin. DFT starts from a learned potential's guess (PET-MAD or PET-OMat) where that lies near the starting structure, and from the starting structure too where the guess goes far. A few collinear magnetic orders are tried wherever a moment survives, and the relaxation keeps the starting symmetry unless such an order lowers it. All this is at 0 K, for perfectly ordered crystals, without zero-point energy, spin–orbit coupling, a Hubbard U or long-range dispersion forces."}, "structure": {"cell": {"a": 4.041, "c": 17.438}, "sites": [["Zr", "4e", 0, 0, 0.119], ["Al", "4c", 0, 0.5, 0], ["Al", "4d", 0, 0.5, 0.25], ["Al", "4e", 0, 0, 0.3749]], "relaxed_in": "RPBE", "starting_structure": "a measured one from the Crystallography Open Database", "before_relaxation": {"space_group": "I4/mmm", "cell": {"a": 3.999, "c": 17.283}, "sites": [["Zr", "4e", 0, 0, 0.1189], ["Al", "4c", 0, 0.5, 0], ["Al", "4d", 0, 0.5, 0.25], ["Al", "4e", 0, 0, 0.375]]}}, "values": {"volume_Å3_per_atom": 17.8, "density_g_per_cm3": 4.01, "formation_energy_eV_per_atom": -0.48, "band_gap_eV": 0.0, "magnetic_order": "none"}, "measured": ["Measured at an unlisted temperature: a = 3.999 Å and c = 17.283 Å (Ma et al., Acta Crystallographica B, 1992; COD 2100751). The relaxed volume is 3.0% larger. In the measured cell, the relaxed fractional coordinates put every atom within 0.01 Å of its measured place."], "notes_on_the_results": {"notes": ["Relaxed ZrAl₃: space group I4/mmm, 8 atoms in the primitive cell, 17.80 Å³ per atom, 4.01 g/cm³", "Neighbours: Zr has 12 Al (4 at 2.86, 4 at 2.90 and 4 at 3.05 Å) [cuboctahedron]. Al1 has 8 Al (4 at 2.86 and 4 at 2.97 Å) and 4 Zr at 2.90 Å [cuboctahedron]. Al2 has 8 Al (4 at 2.86 and 4 at 2.97 Å) and 4 Zr at 3.05 Å [cuboctahedron]. Al3 has 4 Zr at 2.86 Å and 8 Al at 2.97 Å [cuboctahedron].", "Formation energy: −0.480 eV per atom, from hcp Zr (space group P6_3/mmc) and fcc Al (space group Fm-3m).", "Magnetism: no moments survive from a start with parallel spins.", "Band gap (RPBE): none, so it is a metal. Its electrons could fill whole bands, but these overlap the next by at least 1.90 eV. The density of states at the Fermi level, averaged over about 0.1 eV, is 0.27 per eV per atom."]}, "run_times": {"this_calculation": ["RPBE single point, 4 runs (8 atoms): from 3 s (243 k-points, light settings) to 9 s (576 k-points) on 4 vCPUs, summing to 26 s.", "RPBE relaxation (8 atoms, 243 k-points, 6 steps): 11 s on 4 vCPUs (Intel Xeon).", "RPBE single point with band energies (8 atoms, 400 k-points, bands at 157 k-points): 8 s on 4 vCPUs (AMD EPYC).", "Together these used 3.0 vCPU-minutes."]}}